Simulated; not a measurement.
{"formula": "Co4Ni15Ga", "space_group": "P4/mmm", "property": "magnetocrystalline anisotropy and orbital moments", "method": {"name": "r²SCAN with spin–orbit coupling, in the projected form, by second variation, summed by tetrahedra, without the spins' canting", "program": "dft", "known_error": "On 20 ferromagnetic metals in our tests, given their measured structures and orders, it had the measured easy direction for 16 and the anisotropy constant within a factor of two for 10, but another order can reverse its sign. r²SCAN has no unique form for spins that can tilt. On 60 random magnets with small cells, in the DFT code but with smearing, older PAW data and coarser k-meshes, the spin–orbit part in its multicollinear form, which we trust less, differed from the projected form's by a median of 21%, and had the other sign for 6."}, "notes": ["The anisotropy field is 2K/M, the magnetic hardness is √(K/μ₀M²), and the bound on the energy product is for a coercivity as large as that field.", "The anisotropy is for 0 K, and includes the dipolar energy. We haven't tested the orbital moments against measurements.", "An element's sites are numbered as they come in the structure.", "The remaining notes are on the crystal's structure and ground state.", "r²SCAN puts the magnetic metals Cr, Fe and Co too low in energy beside many of their compounds, so one that has been made can seem unstable, most of all where that element is among its competing phases.", "r²SCAN can give a metal moments that are too large, or that the real one lacks, and can choose the wrong order."], "structure": {"cell": {"a": 3.492, "c": 17.6}, "sites": [["Co", "2g", 0, 0, 0.2014], ["Co", "2g", 0, 0, 0.4013], ["Ni", "1c", 0.5, 0.5, 0], ["Ni", "2e", 0, 0.5, 0.5], ["Ni", "2h", 0.5, 0.5, 0.2016], ["Ni", "2h", 0.5, 0.5, 0.4002], ["Ni", "4i", 0, 0.5, 0.1028], ["Ni", "4i", 0, 0.5, 0.3015], ["Ga", "1a", 0, 0, 0]], "relaxed_in": "r²SCAN", "starting_structure": "a calculated one from the Alexandria database"}, "values": {"anisotropy_constant_MJ_per_m3": 0.35, "anisotropy_energy_meV_per_magnetic_atom": 0.026, "easy_axis": "c", "direction_is_clear_of_the_k_point_error": true, "anisotropy_field_T": 0.91, "magnetic_hardness_parameter": 0.68, "bound_on_the_energy_product_kJ_per_m3": 189, "spin_magnetisation_T": 0.97, "orbital_moments_μB": {"spins along c": {"Co1": 0.085, "Co2": 0.078, "Ni1": 0.018, "Ni2": 0.047, "Ni3": 0.058, "Ni4": 0.053, "Ni5": 0.038, "Ni6": 0.05}, "spins along a": {"Co1": 0.086, "Co2": 0.077, "Ni1": 0.03, "Ni2": 0.051, "Ni3": 0.047, "Ni4": 0.049, "Ni5": 0.035, "Ni6": 0.048}}}, "ground_state": {"method": "r²SCAN", "program": "dft", "energy_above_hull_meV_per_atom": 22, "magnetic_order": "ferromagnetic"}, "notes_on_the_results": {"notes": ["Spin–orbit coupling is added to the collinear state by second variation. In r²SCAN the spin moments within atomic spheres are Co1 2.07, Co2 2.08, Ni1 0.48, Ni2 0.79, Ni3 0.83, Ni4 0.80, Ni5 0.63, Ni6 0.80, Ga −0.03 μB. The magnetic atoms are taken to be those of Co1, Co2, Ni2, Ni3, Ni4, Ni5 and Ni6.", "The easy axis is c. Spins at right angles to it, along a, cost 0.0263 meV per magnetic atom more, so K = 0.353 MJ/m³, to within about 0.016 from the k-points and how they are summed.", "In meV per magnetic atom, the energy along a less that along c is made of +0.0284 from spin–orbit coupling in second variation with smearing, +0.0008 from removing the smearing and −0.0030 from the dipolar fields between the atoms (without a sample's shape). Half the change in each element's spin–orbit energy is Co −0.0200, Ni +0.0492, Ga −0.0001. That splits what two elements cause together equally between them, and would add up to the first part if second order were exact.", "Orbital moments are means over a site's atoms, projected on orthogonalised (Löwdin) atomic orbitals, in second variation, and positive where parallel to the atom's spin.", "The dipolar part is summed over the spin density of the run without spin–orbit coupling. It leaves out each atom's field on itself, taking an atom to be all the points that lie nearest to it.", "In its projected form, r²SCAN sees the spin density only along the direction that is being tested, so a tilt of the spins away from that direction has no exchange field. Symmetry lets the spins cant when they lie along some of these directions. The projected form leaves out the energy of that canting, which can exceed the whole anisotropy, and reverse its sign.", "The finest k-mesh has 2,904 points. The directions' energies are summed on it by tetrahedra, which have no smearing but converge more slowly with the k-mesh. The density, the spin and orbital moments and the elements' shares have a Gaussian smearing of 0.1 eV. The PAW data and the cutoff, of 561 eV, are the defaults of the DFT code."]}, "run_times": {"this_property": ["r²SCAN single point (20 atoms, 363 k-points, spin-polarised): 67 s on 8 vCPUs (Intel Xeon).", "NumPy and SciPy, dipolar sum over the spin density: 11 s on 8 vCPUs (Intel Xeon).", "r²SCAN single point with force-theorem magnetic anisotropy, continued from the converged state (20 atoms, 363 k-points, 2,904-point k-mesh for the non-self-consistent bands, spin-polarised): 15 min on 8 vCPUs (Intel Xeon).", "Together these used 2.2 vCPU-hours."]}}